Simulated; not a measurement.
{"formula": "SrBi2Nb2O9", "space_group": "Cmc2_1", "property": "the gap in a hybrid whose share of exact exchange follows the crystal's screening", "method": {"name": "a dielectric-dependent hybrid, starting from the crystal as relaxed in r²SCAN", "program": "dft", "run_in": "DD-r²SCANH with spin–orbit coupling", "in_general": "DD-r²SCANH is r²SCAN with a share 1/ε∞ of exact exchange at every range. Elements beyond Ni bring spin–orbit coupling, except beside some lanthanides. Zero-point motion, narrowing wide gaps by up to 1 eV, is omitted. Allowing for both, over 39 solids (Riemelmoser et al., 2026, Nat. Commun. 17, 8323) its mean error was 0.1 eV for gaps under 4.5 eV and 0.4 above. HSE06 rivals it only below 2 eV. The DFT code gives the permittivity and the levels, and our own scripts find the band edges among them.", "caveats": ["This hybrid has no fitted number, but its authors chose r²SCAN as its base by agreement with measured band gaps, and this crystal may have been among those compared."]}, "notes": ["The DFT code calculated the crystal as relaxed in r²SCAN, with no atom moved, in the dielectric-dependent hybrid DD-r²SCANH, which here is r²SCAN with 18.4% exact exchange at every range."], "values": {"band_gap_by_DD-r²SCANH_in_eV": 4.19, "excess_of_the_least_direct_gap_over_the_band_gap_by_DD-r²SCANH_in_eV": 0, "electronic_permittivity_by_r²SCAN": 5.43}, "structure": {"cell": {"a": 24.981, "b": 5.573, "c": 5.591}, "sites": [["Sr", "4a", 0, 0.25, 0], ["Bi", "8b", 0.1998, 0.2188, 0.078], ["Nb", "8b", 0.0835, 0.2504, 0.4966], ["O", "4a", 0, 0.297, 0.4636], ["O", "8b", 0.0675, 0.0188, 0.7378], ["O", "8b", 0.0847, 0.4754, 0.1987], ["O", "8b", 0.1567, 0.1833, 0.4613], ["O", "8b", 0.2501, 0.479, 0.2829]], "relaxed_in": "r²SCAN", "starting_structure": "a calculated one from the Materials Project"}, "notes_on_the_results": {"notes": ["That share is the inverse of the electronic permittivity, which by perturbation theory in r²SCAN is 5.43, the mean of the principal values 5.39, 5.41 and 5.51.", "Band gap in DD-r²SCANH, with spin–orbit coupling: 4.19 eV, direct, at the zone-boundary point k = (1, 0, 0). Without the coupling the band gap is 4.16 eV. The change that the coupling makes was found on a coarser k-mesh. Here k is in the reciprocal axes of the conventional cell."]}, "run_times": {"this_calculation": ["r²SCAN DFPT permittivity and Born charges with their ground state (28 atoms, 48 k-points, further k-points of its own for the field's response): 33 s on 16 vCPUs (AMD EPYC).", "r²SCAN-based global hybrid single point with band energies, 3 runs (28 atoms): from 2.2 min (15 k-points, bands at 5 k-points) to 4.2 min (36 k-points, bands at 3 k-points) on 16 vCPUs (Intel Xeon), summing to 9.3 min.", "r²SCAN+SOC single point with band energies (28 atoms, 20 k-points, with a search for the band edges over many further k-points): 32 s on 16 vCPUs (AMD EPYC).", "r²SCAN-based global hybrid+SOC single point with band energies (28 atoms, 15 k-points, bands at 2 k-points): 12 min on 8 vCPUs (AMD EPYC).", "Together these used 4.4 vCPU-hours."]}}